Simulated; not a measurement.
{"formula": "RhZnAl3", "space_group": "P2_1/c", "property": "orbital make-up of the electronic states", "method": {"name": "r²SCAN, with Löwdin's projections of the states", "program": "our DFT code", "known_error": "In our tests on 61 crystals, our DFT code and VASP agreed within 0.05 eV on a centre and 1 point on a share nine times in ten, but another choice of orbitals often changes a share by 10 to 60% of itself, and typically moves a centre by 0.1 eV, or by 0.3 for an early metal's d and 0.7 for a metal's p."}, "notes": ["Our DFT code projects the states on free atoms' orbitals, made orthogonal by Löwdin's method, and our own script averages over energy, so counts and shares are approximate.", "A shell's centre is the mean energy of the middle 80% of its filled states, over all its element's atoms, and its marks are the means around their 10% and 90% points. Its count includes its share of the bonds, so a formally empty shell has one too.", "In our tests against measurement (in arXiv:1505.05245 and arXiv:2007.11150), r²SCAN put the d states of Zn and Cd 1.6 to 3.2 eV too high.", "Energies are from the Fermi level, and states are counted down to −12 eV, or −17 for Zn 3d and Al 3p. A shell may have gaps between its marks, so its centre is a mean and needn't be a level. Weight in a distant band can pull a mark far out, and the centre too.", "Densities of states are of both spins, and are converged to about 5%, except beside narrow peaks and in dips. Those at the Fermi level are averaged over about 0.1 eV, so beside a steep edge they take in its tail.", "The rest of the states lies in shells that aren't named, such as most elements' outer s, or in no orbital, as between the atoms. Most metals' empty p shells aren't projected on, so their neighbours' counts and shares take in part of that weight."], "caution": "The crystal's structure or ground state is in some doubt; see the notes after the results.", "values": {"filled_shells": {"Rh 4d": {"electrons_per_atom": 8.5, "centre_eV": -3.46, "lower_mark_eV": -5.5, "upper_mark_eV": -1.9}, "Zn 3d": {"electrons_per_atom": 9.9, "centre_eV": -8.2, "lower_mark_eV": -8.5, "upper_mark_eV": -7.6}, "Al 3p": {"electrons_per_atom": 2.4, "centre_eV": -4.37, "lower_mark_eV": -8.7, "upper_mark_eV": -1.2}}, "states_at_the_fermi_level_per_eV_per_atom": 0.022, "mean_states_per_eV_per_atom_in_ranges_from_the_fermi_level": {"−1.5 to 0 eV": 0.25, "−0.3 to 0 eV": 0.041, "0 to 0.3 eV": 0.085, "0 to 1.5 eV": 0.29}, "shares_at_the_fermi_level_percent": {"Al 3p": 47, "Rh 4d": 21, "Zn 3d": 1, "the rest": 31}, "states_at_the_fermi_level_per_eV_per_atom_of_its_element": {"Rh 4d": 0.024, "Zn 3d": 0.001, "Al 3p": 0.018}}, "structure": {"cell": {"a": 4.951, "b": 6.839, "c": 8.83, "beta": 90.74}, "sites": [["Rh", "4e", 0.2324, 0.1504, 0.1893], ["Zn", "4e", 0.4897, 0.6722, 0.5726], ["Al", "4e", 0.0163, 0.1747, 0.9242], ["Al", "4e", 0.2481, 0.653, 0.8516], ["Al", "4e", 0.2606, 0.5172, 0.1895]], "relaxed_in": "r²SCAN", "starting_structure": "a calculated one from the Alexandria database"}, "ground_state": {"method": "r²SCAN", "program": "our DFT code", "energy_above_hull_meV_per_atom": 63, "magnetic_order": "none"}, "notes_on_the_results": {"notes": ["Within 1.5 eV of the Fermi level the density of states, per eV and atom and averaged over about 0.1 eV, is highest (0.48) at the lower end of that range. Within 1.5 eV of the Fermi level it is lowest (0.017) at −0.05 eV.", "The remaining notes are on the crystal's structure and ground state.", "The ground state's bands, in r²SCAN, touch or overlap only slightly, and that functional can close a real gap."]}, "run_times": {"this_property": ["Our DFT code, r²SCAN single point with density of states (20 atoms, 140 k-points, 1,040-point k-mesh for the density of states): 56 s on 16 vCPUs (AMD EPYC)."]}}